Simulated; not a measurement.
{"step": "Ru(C2H5)Cp(CO)2* → Ru(cyclo[CCHCHCHCH])(C2H5)(CO)2* + H*", "abbreviations": {"Cp": "cyclopentadienyl, C5H5"}, "face": "Ru(10-15)", "about": "Part of a network of reactions for the thermal atomic layer deposition of Ru on itself. The slab was cut from the crystal at rev-vdW-DF2's lattice (a = 2.711, c = 4.276 Å), and is 7.2 Å thick, with its lowest 50% of atoms held. It has narrow (0001) terraces, between steps of both close-packed sorts. In rev-vdW-DF2's tests of this slab with Cl, CO and an adatom, a finer k-mesh than the energies' moved an energy of adsorption by up to 0.01 eV (0.6%), a wider cell (where the site was the same) by 0.01 eV (0.6%), and more held layers by 0.13 eV (7.0%), where the percentages are of those energies' mean size.", "method": "Plane-wave PAW DFT in our DFT code. rev-vdW-DF2 made the structures and vibrations, from starts that learned potentials proposed, and r²SCAN+rVV10, optB88-vdW and RPBE are single points on those structures. optB88-vdW is close kin to rev-vdW-DF2, so their agreement shows little, and RPBE has no dispersion, so it binds large fragments too weakly. A star marks what is adsorbed. Each fragment is alone in its cell on a clean face, where a film that grows is crowded and rough. Energies are electronic, with no zero-point energy unless they say so. The slab is Ru100, with its lowest 50 atoms held, in a cell of 1.69 nm² by 25 Å, with a dipole correction. Its k-mesh is 2×2 shifted for structures and 2×2 shifted for energies, which are extrapolated from a Gaussian smearing of 0.2 eV. Each energy had a search for lower electronic states. rev-vdW-DF2's also tested for a magnet, and the other methods have spin only where it found one. Wavenumbers are with the slab held still, so by the reduced mass the stretch of a bond to one of its atoms is too low, by up to about half where that atom is much the lighter. Reactants and products are each at their lowest found, and apart, from runs that aren't among those timed here. For a metal complex that any cycle doses, a whole silane, H2, O2, O3 and N2O, that is only among the forms in which it lands from the gas. Free molecules and solids were relaxed in rev-vdW-DF2 too, in cells and meshes of their own, and each method has one cutoff for them and the slab. Atoms count as bonded within 1.22 times the sum of their covalent radii plus 0.1 Å, and hollows of different stacking aren't told apart.", "search": "The learned potential PET-MAD began 18 scans and 40 guesses with the bonds half made, and refined the lowest, which it also tried at 24 other places. Another learned potential climbed from 32 copies of the lowest tops. DFT tried 4 of the lowest paths, and a lower one may exist. Moves between sites and conformers are taken to be faster than the step. One calculator jumped between all these structures, which is the likely cause of any warning on its trajectory's energy.", "known_errors": ["Against 15 barriers of small molecules on Ru, Rh, Ir and NiAl, derived from measurements (three are those of functionals that match molecular beams, one of them RPBE), the mean absolute error was 0.41 eV (46% of the mean size) in rev-vdW-DF2, 0.50 (55%) in r²SCAN+rVV10, 0.35 (39%) in optB88-vdW and 0.16 (18%) in RPBE. On average rev-vdW-DF2 put the 7 from the gas 0.56 eV (77%) too low, the 5 splittings on the surface 0.29 eV (31%) too low and the 3 recombinations 0.28 eV (22%) too high. In rev-vdW-DF2, 29 differences between them of over 0.2 eV (0.87 on average) were 58% off, and 86% had the right sign. So rev-vdW-DF2 missed our pass mark (0.2 eV and 25%, with differences under 50% off and 85% right in sign). RPBE met it. Trends between faces are barely tested. No measured case had a halogen, a precursor or a large ligand, or was on Mo or a silicide.", "In all 26 whole reactions that were checked against tabulated enthalpies (of metal halides, carbonyls and RuO₄), all four methods put the way from the gaseous precursor to the film too far uphill, by a mean 1.6 to 1.9 eV a molecule (47% to 57% of the mean size). Their spread doesn't show this error, and how it's shared among the steps is unknown.", "A random 162 steps were searched again on PET-MAD alone, about three times as hard and from another seed. In rev-vdW-DF2 its top was over 0.1 eV lower (about 14% of a typical barrier) in 24, and that much higher in 11. Only 10 of the lower ones were converged saddles that lead to the products, and those were at most 0.5 eV lower.", "As a test of the program alone, VASP made r²SCAN+rVV10 single points on the same structures for 1099 steps of smaller fragments without spin. Its barriers differed from our DFT code's by a mean 0.004 eV (0.6% of their mean size), and by at most 0.03."], "outcome": "The top is a saddle that was converged on DFT's forces, with a negative curvature along its mode. DFT relaxations from its two sides gave the structures before and after it. Those could stop at 0.05 eV/Å, so either may be a shelf and no true minimum.", "top_above_the_free_molecule_eV": {"rev-vdW-DF2": -3.14, "r²SCAN+rVV10": -3.68, "optB88-vdW": -2.9, "RPBE": -0.31, "range": "3.37 eV, 134% of their mean size (0.78 eV without RPBE)", "signs": "agree"}, "in_rev-vdW-DF2": {"apart": {"Ru(C2H5)Cp(CO)2*": "Ru to 4 Ru; C to 1 Ru (×4); O to 1 Ru (×2); C to 3 Ru", "Ru(cyclo[CCHCHCHCH])(C2H5)(CO)2*": "Ru to 5 Ru; C to 1 Ru (×6); C to 2 Ru; C to 3 Ru; O to 1 Ru", "H*": "H to 2 Ru"}, "along_the_path": {"before": {"eV_against_the_top_on_the_structures_mesh": -0.01, "parting_C11–H12_Å": 1.24, "bonded": "Ru to 3 Ru; C to 1 Ru (×2); H to 1 Ru; C to 3 Ru; O to 1 Ru (×2)"}, "top": {"eV_against_the_top_on_the_structures_mesh": 0.0, "parting_C11–H12_Å": 1.38, "bonded": "Ru to 3 Ru; C to 1 Ru (×2); H to 1 Ru; C to 3 Ru; O to 1 Ru (×2)"}, "after": {"eV_against_the_top_on_the_structures_mesh": -0.6, "parting_C11–H12_Å": 2.44, "bonded": "Ru to 3 Ru; C to 1 Ru (×2); H to 2 Ru; C to 3 Ru; O to 1 Ru (×2)"}}, "at_the_top": {"bonds_to_the_slab_Å": {"Ru1–Ru(s)": [2.74, 2.77, 2.81], "C11–Ru(s)": [2.09], "H12–Ru(s)": [1.74], "C19–Ru(s)": [2.15, 2.23, 2.27], "O20–Ru(s)": [2.13], "C21–Ru(s)": [2.07], "O22–Ru(s)": [2.08]}, "own_bonds_Å": {"Ru1–C2": 2.2, "C2–C5": 1.51, "Ru1–C9": 2.32, "Ru1–C11": 2.43, "C9–C11": 1.46, "C11–H12": 1.38, "Ru1–C13": 2.36, "C11–C13": 1.46, "Ru1–C15": 2.24, "C13–C15": 1.42, "Ru1–C17": 2.23, "C9–C17": 1.42, "C15–C17": 1.44, "Ru1–C19": 2.0, "C19–O20": 1.26, "Ru1–C21": 2.06, "C21–O22": 1.27}, "bader_charge_e": -1.15, "bader_charges_e": {"Ru1": 0.67, "C2": -0.11, "C5": 0.03, "C9": -0.1, "C11": -0.21, "C13": -0.09, "C15": -0.09, "C17": -0.1, "O20": -1.06, "C21": 0.41, "O22": -1.08}, "work_function_eV": {"clean": 4.87, "with_it": 4.37}, "d_band_centre_of_the_bonded_atoms_when_clean_eV": -1.43, "largest_move_of_a_slab_atom_Å": 0.15, "wavenumbers_cm-1": "538i 54 73 85 115 137 156 162 173 178 184 245 264 271 275 303 327 341 359 368 411 435 450 470 517 565 590 610 644 681 794 810 816 829 861 888 930 946 982 1017 1021 1043 1091 1145 1160 1225 1252 1266 1323 1325 1373 1375 1379 1385 1404 1407 1634 2825 2907 2935 2965 3024 3086 3121 3144 3155", "structure_Å": "Ru1 0.00 0.00 1.69; C2 0.17 1.84 2.89; H3 -0.64 1.75 3.62; H4 1.14 1.72 3.39; C5 0.09 3.21 2.24; H6 0.91 3.38 1.51; H7 -0.86 3.38 1.71; H8 0.18 4.00 3.01; C9 1.22 -1.91 2.21; H10 2.15 -2.18 1.70; C11 -0.09 -2.42 1.87; H12 -0.12 -3.78 1.62; C13 -0.99 -1.81 2.83; H14 -2.07 -1.98 2.88; C15 -0.26 -0.96 3.70; H16 -0.67 -0.39 4.53; C17 1.13 -1.02 3.32; H18 1.96 -0.52 3.81; C19 -1.79 0.78 1.31; O20 -2.64 1.44 1.97; C21 1.52 0.91 0.64; O22 2.53 1.35 1.28; Ru(s) -0.79 1.31 -0.66; Ru(s) 0.50 -1.10 -0.77; Ru(s) -2.00 -0.93 0.02; Ru(s) -0.72 -3.29 0.07; Ru(s) -3.45 1.51 0.01; Ru(s) 1.75 1.15 -1.40; Ru(s) 3.79 2.23 -0.12"}}, "notes": ["Whatever has over nine atoms other than H is in a wider cell than the rest. Each energy is taken against its own cell's clean slab."], "doubts": ["Some of these results are doubtful; see the notes after them."], "notes_on_the_results": {"doubts": ["Ru(cyclo[CCHCHCHCH])(C2H5)(CO)2* has a ring that lies on the slab, and holds its Ru by only one carbon, so it's well on the way to splitting."]}, "run_times": ["a search for a fragment's poses with the learned potential PET-MAD (122 atoms): 2,779 s on 16 vCPUs (AMD EPYC).", "a search for a step's saddles with the learned potential PET-MAD (122 atoms): 801 s on 16 vCPUs (AMD EPYC).", "rev-vdW-DF2 search for a saddle and its ends in our DFT code, with the learned potential PET-MAD choosing the steps, 2 runs (122 atoms): 964 to 1,423 s each on 16 vCPUs (AMD EPYC).", "rev-vdW-DF2 relaxation of a slab in our DFT code (100 atoms): 60 s on 16 vCPUs (AMD EPYC).", "rev-vdW-DF2 single point on a slab in our DFT code, with a search for lower electronic states, 3 runs (100 to 122 atoms): 44 to 824 s each on 16 vCPUs (AMD EPYC, Intel Xeon).", "r²SCAN+rVV10 single point on a slab in our DFT code, with a search for lower electronic states, 2 runs (100 to 122 atoms): 226 to 531 s each on 16 vCPUs (AMD EPYC, Intel Xeon).", "optB88-vdW single point on a slab in our DFT code, with a search for lower electronic states, 2 runs (100 to 122 atoms): 54 to 73 s each on 16 vCPUs (AMD EPYC).", "RPBE single point on a slab in our DFT code, with a search for lower electronic states, 2 runs (100 to 122 atoms): 59 to 107 s each on 16 vCPUs (Intel Xeon).", "searches for saddles and their ends with a learned potential, and not DFT (122 atoms): 24 s on one shared H100.", "rev-vdW-DF2 force constants of an adsorbate by finite differences in our DFT code, 4 runs (122 atoms): 1,098 to 3,482 s each on 16 vCPUs (AMD EPYC, Intel Xeon)."]}